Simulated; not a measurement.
{"formula": "RbNiRhBr6", "space_group": "P312", "property": "electric field gradients and quadrupole couplings", "method": {"name": "r²SCAN+U+rVV10 (U = 2.4 eV on Ni)", "program": "our DFT code", "known_error": "In our tests on 74 crystals, none a known magnet or with a U, 83 quadrupole couplings lay typically 10% from the measured ones, but small ones can be far off, and in four salts with nearly degenerate d orbitals Fe's Mössbauer splittings were mostly 1.6 to 3 times too large."}, "notes": ["The gradients are for atoms at rest. Vzz is the tensor's principal value of largest size. A coupling is the size of eQVzz/h, for the isotope's tabulated quadrupole moment Q (Stone, IAEA, INDC(NDS)-0833, 2021).", "The gradient at Ni is less sure than the known error says. In our repeats of gradients over 0.3 × 10²¹ V/m² that passed our other checks, our DFT code's and VASP's sizes differed by over a quarter at 17 of 48 sites of Ni and 12 of 44 of Ir, against 4% of all others.", "The gradients are those of the magnetic state, whose order, uneven filling of the orbitals or slight distortion can give a site a gradient or an asymmetry that the structure's symmetry forbids. Where it makes a site's atoms differ, the largest is given. An NQR line leaves out the hyperfine field of that order, which would split it.", "The remaining notes are on the crystal's structure and ground state.", "In our tests on five chlorides and bromides, the gap in r²SCAN with a U was up to 1.5 eV too narrow.", "r²SCAN+U+rVV10 can choose the wrong magnetic order, or give one to a crystal that really has none."], "caution": "Some of these results are doubtful; see the notes after them.", "structure": {"cell": {"a": 6.478, "c": 7.705}, "sites": [["Rb", "1a", 0, 0, 0], ["Ni", "1d", "1/3", "2/3", 0.5], ["Rh", "1f", "2/3", "1/3", 0.5], ["Br", "6l", 0.3642, 0.0068, 0.3152]], "relaxed_in": "r²SCAN+U+rVV10 (U = 2.4 eV on Ni)", "starting_structure": "a calculated one from the Alexandria database"}, "values": {"sites": {"Rb": {"Vzz_1e21_V_per_m2": -4.01, "asymmetry": 0.0, "isotope": "87Rb", "quadrupole_coupling_size_MHz": 12.9, "highest_NQR_line_MHz": 6.47}, "Ni": {"Vzz_1e21_V_per_m2": 0.49, "asymmetry": 0.0, "isotope": "61Ni", "quadrupole_coupling_size_MHz": 1.94, "highest_NQR_line_MHz": 0.968}, "Rh": {"Vzz_1e21_V_per_m2": 1.14, "asymmetry": 0.0}, "Br": {"Vzz_1e21_V_per_m2": 32.9, "asymmetry": 0.92, "Vzz_axis": "towards a neighbouring Rh", "isotope": "79Br", "quadrupole_coupling_size_MHz": 245, "highest_NQR_line_MHz": 139}}}, "ground_state": {"method": "r²SCAN+U+rVV10", "program": "our DFT code", "energy_above_hull_meV_per_atom": 52, "magnetic_order": "ferromagnetic", "kind_of_order_is_decided_in_this_method": false}, "notes_on_the_results": {"notes": ["By Löwdin's projections, Br's p orbital along the axis of Vzz holds 1.60 electrons, and the two across it 1.91 each on average. These counts move charge from anions to cations, so they compare only between sites with like neighbours, and to about 0.03 electron. In our tests such counts followed large changes of a gradient, but not always those of about 10%.", "Where the asymmetry is near 1, Vzz's sign and axis say little.", "The remaining notes are on the crystal's structure and ground state.", "The magnetic order is undecided, since the lowest states are too close to rank with confidence."]}, "run_times": {"this_property": ["Our DFT code, r²SCAN+U+rVV10 single point with electric field gradients (9 atoms, 192 k-points, spin-polarised): 32 s on 16 vCPUs (Intel Xeon).", "Our DFT code, r²SCAN+U+rVV10 single point (9 atoms, 192 k-points, spin-polarised): 44 s on 16 vCPUs (Intel Xeon).", "Together these used 20 vCPU-minutes."]}}